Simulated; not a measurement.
{"formula": "Cu2InAlTe4", "space_group": "I-42m", "property": "point defect", "of": {"defect": "F on Te's site"}, "method": {"name": "r²SCAN+rVV10 supercell at one k-point, searched from several starting structures in PBEsol, corrected for its size, and set against HSE06's band edges", "program": "VASP 6.6.1, with our DFT code for the band edges and the permittivity, and pydefect 0.10.1 for the correction"}, "notes": ["Charges from +1 to −1 were calculated, in a supercell of 48 atoms whose images lie 11.4 Å apart. There, at one mean-value k-point, away from Γ, VASP relaxed eleven defect structures with PBEsol, and then, with r²SCAN+rVV10, the best at each charge that the defect held. A relaxation stops, often at its first step in the second functional, once it is predicted to gain under 4 meV more in the first or 8 meV in the second, and that gain is counted. One that runs out of steps may have up to 50 meV left. The size correction (after Kumagai and Oba) uses a static permittivity of 11.5 to 12.0 by axis.", "F₂ is taken as no richer than at 1000 K and 1 bar, and all else is at 0 K.", "Only the nearest neighbours are listed, so longer bonds may be left out.", "The remaining notes are on the crystal's structure and ground state.", "r²SCAN+rVV10 puts Cu's and Ag's filled d levels too high, so such a compound's gap is typically 0.6 to 1.1 eV too narrow, and can close.", "With spin–orbit coupling a gap in r²SCAN+rVV10 is usually too narrow, so it needn't be nearer the real one than the gap without."], "values": {"host_band_gap_eV": 1.19, "stable_charges": [1, -1], "transition_levels": [{"charges": "+1/-1", "above_valence_band_eV": 0.5, "below_conduction_band_eV": 0.69}], "formation_energy_with_fermi_level_at_valence_band_top_eV": {"+1": 1.97, "-1": 2.97}, "formation_energy_with_fermi_level_in_mid_gap_eV": 2.37, "growth_for_these_energies": {"favours_the_defect": "most", "chemical_potentials_from_elements_at_0_K_eV": {"F": -4.97, "Te": -0.43}, "in_equilibrium_with": ["solid CuAlTe₂ from the Materials Project", "solid CuInTe₂ from the Materials Project", "solid Cu₁₀Al₃ (structure by analogy)", "solid AlF₃ from the Materials Project", "solid InTe (structure by analogy)"]}}, "structure": {"cell": {"a": 6.1, "c": 12.197}, "sites": [["Cu", "4d", 0, 0.5, 0.25], ["In", "2a", 0, 0, 0], ["Al", "2b", 0, 0, 0.5], ["Te", "8i", 0.2372, 0.2372, 0.3638]], "relaxed_in": "r²SCAN+rVV10", "starting_structure": "a calculated one from the Alexandria database"}, "ground_state": {"method": "r²SCAN+rVV10", "program": "our DFT code", "energy_above_hull_meV_per_atom": 3, "magnetic_order": "none"}, "notes_on_the_results": {"notes": ["Aligned by the mean electrostatic potential, HSE06's valence-band top lies 0.45 eV below r²SCAN+rVV10's, and its conduction-band bottom 0.09 eV above r²SCAN+rVV10's, whose gap is 0.65 eV with the supercell's settings. These values leave out spin–orbit coupling, which narrows the ground state's gap by 0.16 eV. Unless it is said below, a deep level stays put while those edges move, so its depth changes by that edge's shift.", "The level (+1/−1) takes more than one electron at once (negative U), and there the charge 0 lies 0.45 eV higher by a hydrogen-like estimate.", "At a charge of +1, it has 1 Al at 1.69 Å, where Te had 2 Cu at 2.57 Å, 1 Al at 2.64 Å and 1 In at 2.81 Å (of which 2 Cu are now 3.74 to 3.77 Å away and 1 In is now 3.09 Å away), and lies 1.0 Å off the site. At a charge of −1, it has 1 Al at 1.69 Å and 1 In at 2.60 Å, where Te had 2 Cu at 2.57 Å, 1 Al at 2.64 Å and 1 In at 2.81 Å (of which 2 Cu are now 3.34 to 3.58 Å away), and lies 1.2 Å off the site, and one In atom has moved 1.4 Å towards the defect's site.", "These energies put the crystal 3 meV per atom above its competing phases of other formulas, which is within the functional's error, so it is taken as level with them, which narrows the chemical potentials' range or fixes them."], "on_the_method": {"known_error": "Twenty donors' levels were 0.15 eV from measured ones on average, but the seven deeper than 0.1 eV were 0.4 off and the worst 1.4; formation energies were 0.5 eV off for Schottky and Frenkel pairs, nearly all in halides, and a like calculation of neutral oxygen vacancies was 0.8 eV off."}}, "run_times": {"this_property": ["Our DFT code, r²SCAN single point, 2 runs (8 atoms): 9 s (75 k-points) and 13 s (200 k-points) on 4 vCPUs (AMD EPYC).", "Our DFT code, r²SCAN single point with band energies, 3 runs (8 atoms): from 9 s (5×5×5 k-mesh, bands at 7 k-points) to 28 s (5×5×5 k-mesh, bands at 70 k-points) on 4 vCPUs, summing to 46 s.", "Our DFT code, HSE06 single point with band energies (8 atoms, 75 k-points, bands at 2 k-points): 67 s on 16 vCPUs (AMD EPYC).", "Our DFT code, r²SCAN DFPT Γ-point phonons, permittivity and Born charges with their ground state (8 atoms, 200 k-points, further k-points of its own for the field's response): 75 s on 16 vCPUs (AMD EPYC).", "pydefect, finite-size charge corrections, 10 runs: 2 to 3 s each on 4 vCPUs (AMD EPYC), summing to 21 s.", "Its runs, timed or not, include those on the perfect crystal, and any on an element, but not those behind its hull of competing phases."]}}